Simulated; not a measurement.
{"series": "the Si 2p line of Si that is bonded to two O and two Si at an interface, from that of the Si₀.₅Ge₀.₅ there, by the stack", "what_changes": "the stack, and the atom's own place and strain", "about": "These values are gathered from the members' own records, and the series may have further members that aren't given here. A pair of members is compared in the methods that have both. The methods disagree on it if two put it in opposite orders, each by more than any stated margin, and it's otherwise too close to tell if one is within that margin. Signs are counted likewise. A percentage is null where the mean size is within the margin. Agreement between methods doesn't show that they're right.", "quantities": [{"quantity": "its shift, in eV", "methods_and_checks": ["XPS binding energies by ΔSCF in VASP 6.6.1, with plane waves to 420 eV and PAW potentials, in the screened hybrid HSE06, the meta-GGA r²SCAN and the GGA PBEsol, each self-consistent. A binding energy is the total energy with one core electron taken from one atom, less the ground state's, with the atoms held. The valence electrons relax about the hole. The hole is spherical and has no spin, and the other core electrons are frozen, so there are no multiplets, spin–orbit splittings, satellites or widths. The structures were relaxed beforehand in our DFT code's HSE06. The runs have the one k-point (¼, ¼, ¼). The electron leaves the cell, and the hole's periodic images are removed by this study's own solution of Komsa and Pasquarello's model, with the layers' calculated optical permittivities. That leaves a lone hole at its nearest interface, with the thick layer on each side going on for ever, and with any layer of under 8.5 Å between them as it is. No layer has free carriers. Each binding energy is calculated as a difference from the same line in a gas, and put on an absolute scale by the measured Si 2p at 107.3 eV in SiH₄ (as given in Ozaki, arXiv:1607.05544, 2016). A shift uses no measured value. The valence edge of Si₀.₅Ge₀.₅ is its bulk's, at the layer's middle in the clean stack, in each functional's own bands, and a crystal's includes spin–orbit coupling. Its distance from this cell's last filled level is our DFT code's, with r²SCAN's for PBEsol. A measurement from the Fermi level is higher by that level's height over the edge. Against measurements, this study's HSE06 values (r²SCAN's at metals) were off on average by 0.32 eV (28.4%) in 55 shifts of atoms at interfaces or defects (with the right sign in 50 of the 51 of 0.3 eV or more), 0.33 eV (12.1%) in 16 shifts between layers (with the right sign in 16 of the 16 of 0.3 eV or more) and 0.42 eV (42% of a typical shift of 1 eV) in 38 lines counted from another element's or from a metal's Fermi level. Our marks are 25% with nine right signs in ten for each of the first two groups, and 0.5 eV for the third. By those, the first misses. Without GeO₂'s values, whose miss led us to change Ge's PAW file, the first group was 0.29 eV (26.6%) off, and the first misses. 49 more measured values have no calculated one. A measured peak's assignment to a bonding is itself often inferred, and some were measured on another shell, as Ga's and Ge's 3d. Of the shifts in the first two groups, Si's 36 were 0.20 eV (10.8%) off. As a test of the frozen core, HSE06's shifts between gas molecules were set against all-electron ΔSCF in PySCF: Si 2p was, on average over 5 shifts, 0.26 eV (12%) too large. Each value is one atom's, in one small model, and atoms of one bonding differ by a few tenths of an eV in a glass. The core is frozen but for the hole."], "members": [{"member": "Si104 in a stack of SiO₂ on strained Si₀.₅Ge₀.₅(001), 0.9 Å into the Si₀.₅Ge₀.₅ from interface 1", "note": "The disorder of so small a cell leaves a built-in field of about 0.5 V/nm in the film, in HSE06, which shifts its levels with depth.", "HSE06": 1.65, "r²SCAN": 1.67, "PBEsol": 1.45}, {"member": "Si128 in a stack of SiO₂ on relaxed Si₀.₅Ge₀.₅(001), 0.2 Å into the amorphous SiO₂ from interface 1", "HSE06": 1.55, "r²SCAN": 1.57, "PBEsol": 1.37}, {"member": "Si8 in a stack of HfO₂/SiO₂ on Si₀.₅Ge₀.₅(001), 0.3 Å into the Si₀.₅Ge₀.₅ from interface 4", "HSE06": 1.75, "r²SCAN": 1.78, "PBEsol": 1.57}], "agreement": {"margin": 0.1, "all methods": {"on_each_member's_sign": {"agree": 3, "disagree": 0}, "on_each_pair's_order": {"agree": 1, "disagree": 0, "too_close_to_tell": 2}}, "r²SCAN against HSE06": {"on_each_member's_sign": {"agree": 3, "disagree": 0}, "on_each_pair's_order": {"agree": 1, "disagree": 0, "too_close_to_tell": 2}, "mean_difference": 0.0233, "mean_absolute_difference_as_percent_of_the_mean_size": 1.4, "mean_absolute_difference_in_changes_between_members_as_percent_of_their_mean_size": 5.0}, "PBEsol against HSE06": {"on_each_member's_sign": {"agree": 3, "disagree": 0}, "on_each_pair's_order": {"agree": 1, "disagree": 0, "too_close_to_tell": 2}, "mean_difference": -0.187, "mean_absolute_difference_as_percent_of_the_mean_size": 11.3, "mean_absolute_difference_in_changes_between_members_as_percent_of_their_mean_size": 10.0}}}]}